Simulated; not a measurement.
{"formula": "ZnS", "space_group": "P6_3mc", "property": "relaxed structure and ground state", "method": {"name": "MS2", "program": "VASP 6.6.1", "in_general": "The crystal is relaxed with density functional theory in VASP, a plane-wave PAW code, using MS2, a meta-GGA functional, with spin. DFT starts from a learned potential's guess (PET-MAD or PET-OMat) where that lies near the starting structure, and from the starting structure too where the guess goes far. A few collinear magnetic orders are tried wherever a moment survives, and the relaxation keeps the starting symmetry unless such an order lowers it. All this is at 0 K, for perfectly ordered crystals, without zero-point energy, spin–orbit coupling, a Hubbard U or long-range dispersion forces. VASP gives the energies, forces and stresses, and our own optimiser moves the atoms and the cell, with the stress corrected for the finite cutoff. In our tests, runs on one structure settled in states up to 0.17 eV per atom apart, and volumes were up to 8% too small."}, "structure": {"cell": {"a": 3.801, "c": 6.232}, "sites": [["Zn", "2b", "1/3", "2/3", 0], ["S", "2b", "1/3", "2/3", 0.3743]], "relaxed_in": "MS2", "starting_structure": "a measured one from the Crystallography Open Database", "before_relaxation": {"space_group": "P6_3mc", "cell": {"a": 3.823, "c": 6.261}, "sites": [["Zn", "2b", "1/3", "2/3", 0], ["S", "2b", "1/3", "2/3", 0.3748]]}}, "values": {"volume_Å3_per_atom": 19.49, "density_g_per_cm3": 4.15, "formation_energy_eV_per_atom": -0.804, "band_gap_eV": 2.62, "least_direct_gap_eV": 2.62, "magnetic_order": "none"}, "measured": ["Measured at an unlisted temperature: a = 3.823 Å and c = 6.261 Å (Kisi and Elcombe, Acta Crystallographica C, 1989; COD 1100044). The relaxed volume is 1.6% smaller. In the measured cell, the relaxed fractional coordinates put every atom within 0.01 Å of its measured place."], "notes_on_the_results": {"notes": ["Relaxed ZnS: space group P6_3mc, 4 atoms in the primitive cell, 19.49 Å³ per atom, 4.15 g/cm³", "Neighbours: Zn has 4 S at 2.33 Å [ZnS₄ tetrahedron]. S has 4 Zn at 2.33 Å. The shortest Zn–Zn distance is 3.80 Å.", "Formation energy: −0.804 eV per atom, from hcp Zn (space group P6_3/mmc) and orthorhombic S₈ (space group Fddd).", "Magnetism: no moments survive from a start with parallel spins.", "Band gap (MS2): 2.62 eV, direct, at Γ."]}, "run_times": {"this_calculation": ["VASP, MS2 single point, 2 runs (4 atoms): 74 s (320 k-points) and 87 s (75 k-points, spin-polarised, light settings) on 4 vCPUs (Intel Xeon).", "The learned potential PET-OMat, finite-difference Hessian to precondition DFT's relaxation (4 atoms): 9 s on 4 vCPUs (AMD EPYC).", "VASP, MS2 relaxation (4 atoms, 75 k-points, 3 steps): 2.6 min on 4 vCPUs (Intel Xeon).", "VASP, MS2 single point with band energies (4 atoms, 144 k-points, bands at 91 k-points): 3.8 min on 4 vCPUs (AMD EPYC).", "Together these used 37 vCPU-minutes."]}}